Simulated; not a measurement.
{"formula": "Cs2Ce2PaS6", "space_group": "C2/m", "property": "orbital make-up of the electronic states", "method": {"name": "r²SCAN+rVV10, with Löwdin's projections of the states", "program": "our DFT code", "known_error": "In our tests on 61 crystals, our DFT code and VASP agreed within 0.05 eV on a centre and 1 point on a share nine times in ten, but another choice of orbitals often changes a share by 10 to 60% of itself, and typically moves a centre by 0.1 eV, or by 0.3 for an early metal's d and 0.7 for a metal's p."}, "notes": ["Our DFT code projects the states on free atoms' orbitals, made orthogonal by Löwdin's method, and our own script averages over energy, so counts and shares are approximate.", "A shell's centre is the mean energy of the middle 80% of its filled states, over all its element's atoms, and its marks are the means around their 10% and 90% points. Its count includes its share of the bonds, so a formally empty shell has one too.", "Energies are from the valence-band top, and states are counted down to −12 eV, or −17 for Cs 5p, Ce 5d, Pa 6d and S 3p. A shell may have gaps between its marks, so its centre is a mean and needn't be a level. Weight in a distant band can pull a mark far out, and the centre too.", "In reality the 5f states of Pa are much changed by spin–orbit coupling and by correlation, which are left out, so their figures are only a rough guide.", "The shares of the highest filled and the lowest empty state are means over any states that are degenerate with them. Those within 0.3 eV can differ, since a flatter band nearby can outweigh that state.", "The rest of the states lies in shells that aren't named, such as most elements' outer s, or in no orbital, as between the atoms. Most metals' empty p shells aren't projected on, so their neighbours' counts and shares take in part of that weight.", "The empty d shell of Cs isn't projected on, so the other atoms' shares take in part of that weight.", "The d shells of Ce and Pa are wide enough to take in part of the neighbours' states, so their weight in the filled states can be too high.", "These states are calculated without spin–orbit coupling, which would split Ce 4f and Cs 5p.", "The remaining notes are on the crystal's structure and ground state.", "Few compounds of Pa have been made, so a missing competing phase is likelier than usual.", "r²SCAN leaves the 4f electron of trivalent Ce at the Fermi level, which can make an insulator a metal. A partly filled 4f shell has several states in r²SCAN, and a calculation can end in one that is up to 0.1 eV per atom above the lowest.", "A partly filled 5f shell has several states in r²SCAN, and a calculation can end in one that is up to 0.1 eV per atom above the lowest, with another gap and another ranking of the magnetic orders.", "r²SCAN puts the filled 5f levels of protactinium too high and the empty ones too low, so the real gap may be much wider than r²SCAN's.", "With spin–orbit coupling a gap in r²SCAN+rVV10 is usually too narrow, so it needn't be nearer the real one than the gap without.", "r²SCAN+rVV10 can choose the wrong magnetic order, or give one to a crystal that really has none."], "caution": "The crystal's structure or ground state is in some doubt; see the notes after the results.", "structure": {"cell": {"a": 7.258, "b": 12.505, "c": 8.497, "beta": 106.83}, "sites": [["Cs", "4g", 0, 0.1698, 0], ["Ce", "4h", 0, 0.3341, 0.5], ["Pa", "2c", 0, 0, 0.5], ["S", "4i", 0.2567, 0, 0.3186], ["S", "8j", 0.2211, 0.1614, 0.681]], "relaxed_in": "r²SCAN+rVV10", "starting_structure": "a calculated one from the Alexandria database"}, "values": {"filled_shells": {"Cs 5p": {"electrons_per_atom": 6.0, "centre_eV": -9.74, "lower_mark_eV": -10.1, "upper_mark_eV": -9.5}, "Ce 5d": {"electrons_per_atom": 1.7, "centre_eV": null, "lower_mark_eV": null, "upper_mark_eV": -3.0}, "Ce 4f": {"electrons_per_atom": 1.2, "centre_eV": -0.58, "lower_mark_eV": -2.8, "upper_mark_eV": -0.2}, "Pa 6d": {"electrons_per_atom": 2.3, "centre_eV": null, "lower_mark_eV": null, "upper_mark_eV": -3.4}, "Pa 5f": {"electrons_per_atom": 1.8, "centre_eV": -1.34, "lower_mark_eV": -3.3, "upper_mark_eV": 0.0}, "S 3p": {"electrons_per_atom": 4.7, "centre_eV": -3.38, "lower_mark_eV": -4.3, "upper_mark_eV": -2.6}}, "shares_within_0.3_eV_of_the_valence_band_top_percent": {"Pa 5f": 55, "Ce 4f": 42, "Ce 5d": 2, "S 3p": 1, "the rest": 1}, "shares_within_0.3_eV_of_the_conduction_band_bottom_percent": {"Ce 4f": 72, "Pa 5f": 14, "Ce 5d": 6, "Pa 6d": 3, "S 3p": 2, "the rest": 3}, "shares_of_the_highest_filled_state_percent": {"Pa 5f": 89, "Ce 4f": 11}, "shares_of_the_lowest_empty_state_percent": {"Ce 4f": 54, "Pa 5f": 36, "Ce 5d": 7, "S 3p": 1, "the rest": 2}, "other_spins_edge_below_the_valence_band_top_eV": 2.34, "other_spins_edge_above_the_conduction_band_bottom_eV": 0.26, "top_and_bottom_have_opposite_spins": false}, "ground_state": {"method": "r²SCAN+rVV10", "program": "our DFT code", "energy_above_hull_meV_per_atom": 26, "magnetic_order": "ferromagnetic", "kind_of_order_is_decided_in_this_method": false}, "notes_on_the_results": {"notes": ["Part of Ce 5d lies far down, among the s bands, which pull its lower mark down to −12.9 eV, and can pull its centre too, which comes out at −4.65 eV, so neither is given as a value.", "Part of Pa 6d lies far down, among the s bands, which pull its lower mark down to −13.2 eV, and can pull its centre too, which comes out at −5.39 eV, so neither is given as a value.", "The highest energy at which Cs 5p holds most of the states is −9.48 eV, and the next band begins 4.60 eV above that.", "The remaining notes are on the crystal's structure and ground state.", "The ground state's moments on protactinium are the spins alone, without the orbital moments that spin–orbit coupling brings. The real moments on protactinium, and their order, may be quite different, or they may vanish.", "The magnetic order is undecided, since the lowest states are too close to rank with confidence.", "The magnetic order is in doubt, since the runs that ranked the orders may have filled the orbitals differently."]}, "run_times": {"this_property": ["Our DFT code, r²SCAN+rVV10 single point with density of states (11 atoms, 100 k-points, 567-point k-mesh for the density of states, spin-polarised): 5.5 min on 16 vCPUs (AMD EPYC)."]}}